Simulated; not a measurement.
{"formula": "ScInTeO6", "space_group": "P312", "property": "Bader charges", "method": {"name": "r²SCAN, with Bader's analysis of the density", "program": "our DFT code", "known_error": "In our tests on over 100 crystals, our DFT code's and VASP's mean charges of an element differed by 0.01 e in the median, and by about 0.3 e at most, in perchlorates, where our DFT code's match a calculation with all the electrons."}, "notes": ["A Bader charge is not an oxidation state: in a salt it's usually smaller, and in an alloy it also counts how the atoms share the space.", "Our own script averages the atoms' charges, and gives any maximum of the density on a bond between two like atoms of a non-metal or metalloid to those atoms.", "The values leave out spin–orbit coupling.", "The remaining notes are on the crystal's structure and ground state.", "The gap in r²SCAN is typically 20 to 30% too narrow, by our tests."], "structure": {"cell": {"a": 5.256, "c": 4.543}, "sites": [["Sc", "1a", 0, 0, 0], ["In", "1d", "1/3", "2/3", 0.5], ["Te", "1f", "2/3", "1/3", 0.5], ["O", "6l", 0.3569, 0.031, 0.7371]], "relaxed_in": "r²SCAN", "starting_structure": "a calculated one from the Alexandria database"}, "values": {"mean_charges_e": {"Sc": 2.2, "In": 1.99, "Te": 3.43, "O": -1.27}, "mean_basin_volumes_Å3": {"Sc": 8.9, "In": 11.4, "Te": 8.4, "O": 13.3}}, "ground_state": {"method": "r²SCAN", "program": "our DFT code", "energy_above_hull_meV_per_atom": 92, "magnetic_order": "none"}, "run_times": {"this_property": ["Our DFT code, r²SCAN single point with Bader charges (9 atoms, 392 k-points): 16 s on 4 vCPUs (AMD EPYC)."]}}